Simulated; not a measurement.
{"formula": "Zr3Pd2In3", "space_group": "P-62m", "property": "optical response and colour of a metal", "method": {"name": "r²SCAN", "program": "dft", "known_error": "In our tests on 21 metals, its reflectance near 633 nm missed the measured one by 4 percentage points in the median, but by 19 to 28 in copper, TiN and AuAl₂, and in an earlier test by 38 in VN."}, "notes": ["The spectrum is that of independent particles, without local fields or spin–orbit coupling. The free electrons' damping isn't calculated, but taken as 0.1 eV. The transitions between bands are smeared by 0.1 eV, and their lifetimes, which would smooth peaks and dips, are left out.", "A reflectance is a flat surface's at normal incidence, and the colour is that of its mirror reflection in daylight. They and ε are means over polarisations. The film is free-standing and has that mean ε, and the sunlight is AM1.5G. The sphere is far smaller than the wavelength, and a value for a range is a mean over photon energy.", "The lowest plasmon is taken as the first energy at which ε₁ rises through zero with an ε₂ under 2, or under 5 if that zero is sharp. The strongest peak of energy loss can lie far higher. Over 8 eV ε₁ often grazes zero, so the plasmon can be many eV wide, and another zero could have counted. Its energy hasn't been tested against measurement."], "caution": "The crystal's structure or ground state is in some doubt; see the notes after the results.", "structure": {"cell": {"a": 7.479, "c": 3.38}, "sites": [["Zr", "3f", 0.4132, 0, 0], ["Pd", "2d", "1/3", "2/3", 0.5], ["In", "3g", 0.7649, 0, 0.5]], "relaxed_in": "r²SCAN", "starting_structure": "a calculated one from the Alexandria database"}, "values": {"unscreened_plasma_energy_of_free_electrons_eV": 2.85, "least_unscreened_plasma_energy_over_polarisations_eV": 2.12, "polarisation_of_plasmon_and_onset": "along c", "lowest_plasmon_eV": 13.4, "interband_onset_eV": null, "reflectance_percent": {"450 nm": 49, "550 nm": 54, "633 nm": 55, "650 nm": 55}, "permittivity_at_633_nm": {"ε1": -0.03, "ε2": 22}, "interband_ε2": {"0.5 eV": 54, "0.75 eV": 28, "1 eV": 30, "1.25 eV": 43, "1.5 eV": 37, "2 eV": 22, "3 eV": 15, "5 eV": 11}, "plasmonic_quality_−ε1/ε2_at_633_nm": 0.0, "colour_CIELAB": {"L*": 78, "a*": -1, "b*": 5, "C*": 5}, "sunlight_absorbed_by_an_opaque_piece_percent": 43, "daylight_through_a_10_nm_film_percent": 22, "width_of_hyperbolic_range_eV": 0.0, "absorption_of_a_small_sphere_in_water_um2_per_um3": {"400 to 700 nm": 15, "700 to 1350 nm": 3.8}, "mean_interband_ε2_from_800_to_2500_nm": 36}, "ground_state": {"method": "r²SCAN", "program": "dft", "energy_above_hull_meV_per_atom": 32, "magnetic_order": "none", "kind_of_order_is_decided_in_this_method": false}, "notes_on_the_results": {"notes": ["The free electrons' plasma energy is 2.85 eV (2.1 across c and 3.9 along c). The plasmon is given for light polarised along c, where the crystal conducts best. That polarisation's ε₁ first rises through zero at 0.74 eV, but with an ε₂ of 27 that is too damped to count as a plasmon. The lowest zero that is sharp, or has little loss, is the plasmon at 13.40 eV.", "Up to 8 eV, the mean ε₂ of the transitions between bands has local peaks of 44 at 1.3 eV and 16 at 4.2 eV. For light polarised along c, the ε₂ of the transitions between bands is already over 1 at 0.3 eV, the lowest energy that is looked at, so no onset is given. A clear window, in which it stays under 1 just above the plasmon, is looked for only where the plasmon lies under 5 eV.", "At 633 nm, by axis, ε is −0.41 + 24i across c and 0.73 + 17i along c. Depending on the polarisation, it reflects 57% across c and 51% along c, a contrast of 6 points.", "The absorption of a small sphere of it in water has no strong, clear peak between 0.5 and 5 eV, but rises to 48 μm² per μm³ by 5 eV. The sphere's plasmon needs ε₁ near −3.5 and a small ε₂.", "From 2.45 eV to 3.46 eV, ε₁ is negative for one polarisation and positive for another, and that is the widest of several such stretches. But to count as hyperbolic it has to be larger in size than ε₂ in both, and no such range is 0.05 eV wide. Within that stretch it comes nearest at 3.32 eV, where ε is −1.9 + 11i across c and 2.1 + 13i along c.", "The remaining notes are on the crystal's structure and ground state.", "The magnetic order is undecided, since the lowest states are too close to rank with confidence."]}, "run_times": {"this_property": ["r²SCAN single point with independent-particle optics (8 atoms, 468 k-points, 73 empty bands, k·p interpolation between the k-points): 20 min on 4 vCPUs (AMD EPYC)."]}}